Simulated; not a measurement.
{"formula": "RbMgUBr6", "space_group": "P-31c", "property": "band gap", "method": {"name": "HSE06, without phonons or spin–orbit coupling", "program": "dft", "known_error": "We have no test on such magnets, and in our tests on four magnetic dioxides of actinides HSE06 missed the measured gap by 0.3 eV on average."}, "notes": ["Spin–orbit coupling, which is left out, splits a partly filled f shell, and may change this gap markedly.", "The remaining notes are on the crystal's structure and ground state.", "The ground state's moments on uranium are the spins alone, without the orbital moments that spin–orbit coupling brings. The real moments on uranium, and their order, may be quite different, or they may vanish.", "r²SCAN+U can choose the wrong magnetic order, or give one to a crystal that really has none."], "caution": "The crystal's structure or ground state is in some doubt; see the notes after the results.", "values": {"band_gap_eV": 3.03, "gap_type": "direct", "valence_top_at": "Γ", "conduction_bottom_at": "Γ", "least_direct_gap_eV": 3.03, "band_gap_with_spin_orbit_eV": null, "sizes_of_the_largest_moments_within_atomic_spheres_μB": {"U": 2.79}}, "structure": {"cell": {"a": 7.306, "c": 14.964}, "sites": [["Rb", "2b", 0, 0, 0], ["Mg", "2c", "1/3", "2/3", 0.25], ["U", "2d", "2/3", "1/3", 0.25], ["Br", "12i", 0.024, 0.3812, 0.1434]], "relaxed_in": "r²SCAN+U (U = 1 eV on uranium)", "starting_structure": "a calculated one from the Alexandria database"}, "ground_state": {"method": "r²SCAN+U", "program": "dft", "energy_above_hull_meV_per_atom": 33, "band_gap_eV": 2.51, "band_gap_with_spin_orbit_eV": 2.21, "magnetic_order": "ferromagnetic", "kind_of_order_is_decided_in_this_method": false}, "notes_on_the_results": {"notes": ["Both edges belong to the majority spin.", "HSE06 with spin–orbit coupling isn't set up here for magnets. The change that the coupling makes in r²SCAN+U would leave a gap of 2.73 eV, but what it does to this partly filled shell there needn't hold in HSE06.", "The remaining notes are on the crystal's structure and ground state.", "The magnetic order is undecided, since the lowest states are too close to rank with confidence. The spins lie 7.3 Å or more apart and hardly couple, so they would be paramagnetic at all but the lowest temperatures."]}, "run_times": {"this_property": ["HSE06 single point with band energies (18 atoms, 12 k-points, bands at 4 k-points, spin-polarised): 9.3 min on 16 vCPUs (Intel Xeon).", "HSE06 single point with band energies (18 atoms, 12 k-points, bands at 4 k-points, spin-polarised): 5.1 min on 32 vCPUs (Intel Xeon).", "PBEsol+U single point, 7 runs (18 atoms, 4 k-points, spin-polarised): 18 s to 3.3 min each on 4 vCPUs (Intel Xeon), summing to 15 min.", "PBEsol+U search for the lowest filling of the orbitals (18 atoms, 4 k-points, spin-polarised, light settings): 6.0 min on 4 vCPUs (Intel Xeon).", "Together these used 6.6 vCPU-hours."]}}